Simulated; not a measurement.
{"formula": "Y2Pt7Al12", "space_group": "P-6", "property": "optical response and colour of a metal", "method": {"name": "r²SCAN", "program": "dft", "known_error": "In our tests on 21 metals, its reflectance near 633 nm missed the measured one by 4 percentage points in the median, but by 19 to 28 in copper, TiN and AuAl₂, and in an earlier test by 38 in VN."}, "notes": ["The spectrum is that of independent particles, without local fields or spin–orbit coupling. The free electrons' damping isn't calculated, but taken as 0.1 eV. The transitions between bands are smeared by 0.1 eV, and their lifetimes, which would smooth peaks and dips, are left out.", "A reflectance is a flat surface's at normal incidence, and the colour is that of its mirror reflection in daylight. They and ε are means over polarisations. The film is free-standing and has that mean ε, and the sunlight is AM1.5G. The sphere is far smaller than the wavelength, and a value for a range is a mean over photon energy.", "The lowest plasmon is taken as the first energy at which ε₁ rises through zero with an ε₂ under 2, or under 5 if that zero is sharp. The strongest peak of energy loss can lie far higher. Over 8 eV ε₁ often grazes zero, so the plasmon can be many eV wide, and another zero could have counted. Its energy hasn't been tested against measurement."], "values": {"unscreened_plasma_energy_of_free_electrons_eV": 3.51, "least_unscreened_plasma_energy_over_polarisations_eV": 2.09, "polarisation_of_plasmon_and_onset": "along c", "lowest_plasmon_eV": 17.77, "interband_onset_eV": null, "reflectance_percent": {"450 nm": 48, "550 nm": 51, "633 nm": 54, "650 nm": 55}, "permittivity_at_633_nm": {"ε1": -0.9, "ε2": 18}, "interband_ε2": {"0.5 eV": 47, "0.75 eV": 60, "1 eV": 49, "1.25 eV": 32, "1.5 eV": 24, "2 eV": 18, "3 eV": 13, "5 eV": 8.2}, "plasmonic_quality_−ε1/ε2_at_633_nm": 0.05, "colour_CIELAB": {"L*": 77, "a*": 0, "b*": 3, "C*": 3}, "sunlight_absorbed_by_an_opaque_piece_percent": 41, "daylight_through_a_10_nm_film_percent": 26, "width_of_hyperbolic_range_eV": 0.0, "absorption_of_a_small_sphere_in_water_um2_per_um3": {"400 to 700 nm": 17, "700 to 1350 nm": 5.1}, "mean_interband_ε2_from_800_to_2500_nm": 43}, "structure": {"cell": {"a": 9.883, "c": 4.146}, "sites": [["Y", "1a", 0, 0, 0], ["Y", "1d", "1/3", "2/3", 0.5], ["Pt", "1e", "2/3", "1/3", 0], ["Pt", "3j", 0.0338, 0.4553, 0], ["Pt", "3k", 0.243, 0.2291, 0.5], ["Al", "3j", 0.1396, 0.7528, 0], ["Al", "3j", 0.375, 0.1976, 0], ["Al", "3k", 0.0232, 0.2841, 0.5], ["Al", "3k", 0.5358, 0.415, 0.5]], "relaxed_in": "r²SCAN", "starting_structure": "a calculated one from the Alexandria database"}, "ground_state": {"method": "r²SCAN", "program": "dft", "energy_above_hull_meV_per_atom": 22, "magnetic_order": "none"}, "notes_on_the_results": {"notes": ["The free electrons' plasma energy is 3.51 eV (2.1 across c and 5.3 along c). The plasmon is given for light polarised along c, where the crystal conducts best. That polarisation's ε₁ first rises through zero at 2.57 eV, but with an ε₂ of 11 that is too damped to count as a plasmon. The lowest zero that is sharp, or has little loss, is the plasmon at 17.77 eV.", "For light polarised along c, the ε₂ of the transitions between bands is already over 1 at 0.3 eV, the lowest energy that is looked at, so no onset is given. A clear window, in which it stays under 1 just above the plasmon, is looked for only where the plasmon lies under 5 eV.", "At 633 nm, by axis, ε is 0.77 + 21i across c and −4.2 + 13i along c.", "The absorption of a small sphere of it in water has no strong, clear peak between 0.5 and 5 eV, but rises to 63 μm² per μm³ by 5 eV. The sphere's plasmon needs ε₁ near −3.5 and a small ε₂.", "From 3.07 eV to 3.85 eV, ε₁ is negative for one polarisation and positive for another, and that is the widest of several such stretches. But to count as hyperbolic it has to be larger in size than ε₂ in both, and no such range is 0.05 eV wide. Within that stretch it comes nearest at 3.30 eV, where ε is −2.6 + 14i across c and 2.1 + 11i along c."]}, "run_times": {"this_property": ["r²SCAN single point with independent-particle optics (21 atoms, 275 k-points, 243 bands, k·p interpolation between the k-points): 64 s on 16 vCPUs (AMD EPYC)."]}}